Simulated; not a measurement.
{"material": "amorphous Si₇₉Ca₂₁ oxynitride with 36% N", "nominal_atomic_percent": {"Ca": 8.34, "N": 21.7, "O": 38.57, "Si": 31.39}, "how_its_cells_were_made": "The learned potential PET-MAD-S 1.6 cooled 6 melts of about 102 atoms (starting temperature 3900 to 4200 K) at 85 to 92 K/ps, with its pressure corrected to DFT's, to 45% of their starting temperature, and then to 300 K in a few ps. VASP, in r²SCAN+rVV10 without spin, then relaxed each glass's atoms and volume at 0 K. Springs kept the hot anions from pairing. So fast a quench leaves more disorder than a real glass has, and the composition may really crystallise or unmix.", "cell": "Number 3 of 6. One cell's values scatter about the glass's.", "atoms_in_the_cell": {"Ca": 8, "N": 22, "O": 39, "Si": 32}, "structure": {"method": "A learned potential's quench, last relaxed in r²SCAN+rVV10 by our DFT code.", "cubic_cell_side_angstrom": 10.927, "positions_angstrom": {"Ca": [[9.71, 7.0, 10.37], [6.63, 1.66, 7.7], [8.64, 4.08, 1.63], [6.42, 3.12, 4.5], [2.33, 6.74, 1.74], [9.94, 2.13, 10.14], [1.98, 9.48, 9.32], [10.63, 10.3, 1.51]], "N": [[3.06, 0.33, 10.89], [4.12, 4.53, 10.25], [2.46, 2.78, 3.65], [2.23, 2.64, 10.46], [0.94, 1.2, 4.57], [0.76, 1.54, 1.71], [9.5, 10.08, 4.97], [2.77, 7.18, 8.53], [3.52, 5.6, 3.67], [10.86, 4.73, 5.95], [3.65, 10.91, 4.65], [1.09, 9.59, 4.95], [6.77, 0.78, 4.99], [4.76, 3.56, 2.44], [8.05, 10.42, 2.76], [3.19, 2.09, 6.26], [4.2, 1.98, 8.48], [6.33, 9.22, 5.06], [6.72, 5.25, 3.14], [4.48, 7.12, 6.1], [0.07, 5.97, 8.51], [5.23, 2.18, 0.02]], "O": [[5.58, 3.3, 6.52], [8.51, 4.49, 4.63], [9.95, 6.03, 1.44], [7.12, 6.61, 5.57], [3.41, 4.72, 7.28], [2.35, 10.07, 2.41], [1.66, 5.49, 10.55], [10.44, 7.45, 5.56], [0.46, 0.3, 10.4], [5.3, 6.05, 8.34], [3.16, 8.18, 3.89], [6.63, 8.27, 1.7], [9.04, 8.84, 0.66], [2.0, 6.58, 5.66], [6.68, 3.74, 9.17], [10.83, 0.53, 6.95], [10.49, 3.27, 3.5], [8.79, 4.55, 7.71], [9.01, 4.25, 10.33], [0.89, 7.82, 10.34], [8.74, 6.97, 3.61], [4.17, 8.98, 1.01], [7.14, 10.73, 0.54], [4.57, 0.63, 2.13], [6.57, 8.15, 7.6], [7.66, 6.29, 9.32], [6.74, 1.98, 2.31], [5.04, 0.05, 6.91], [4.8, 6.45, 1.36], [8.77, 1.51, 8.29], [9.44, 2.41, 5.81], [2.39, 4.44, 1.61], [8.95, 1.7, 1.16], [10.84, 3.05, 8.02], [2.5, 10.69, 7.68], [6.48, 4.55, 0.66], [10.69, 8.35, 2.97], [0.38, 5.99, 3.64], [5.82, 7.94, 10.17]], "Si": [[1.54, 1.24, 0.27], [10.12, 6.78, 2.8], [7.74, 0.84, 1.7], [5.59, 5.08, 1.99], [3.6, 0.8, 7.35], [0.09, 0.02, 5.42], [9.9, 3.73, 4.97], [3.59, 10.48, 1.38], [3.23, 4.12, 3.0], [8.04, 4.67, 9.13], [6.33, 7.14, 8.85], [0.51, 6.17, 5.3], [5.57, 3.82, 10.4], [3.39, 6.79, 4.81], [7.69, 5.91, 4.25], [4.09, 3.26, 7.15], [9.96, 1.86, 7.28], [3.85, 6.3, 7.61], [5.21, 2.08, 1.7], [7.74, 10.35, 4.5], [2.57, 9.69, 4.06], [10.56, 8.76, 4.62], [1.42, 6.59, 9.32], [5.36, 7.88, 0.79], [10.48, 4.68, 7.66], [7.73, 9.4, 1.37], [2.65, 1.52, 4.8], [3.75, 1.83, 10.12], [2.64, 4.25, 10.88], [6.09, 7.8, 6.04], [0.86, 2.24, 3.19], [5.38, 10.7, 5.31]]}}, "density": {"method": "The volume that VASP's r²SCAN+rVV10 gave after the learned potential's quench.", "known_error": "It was 4% from the measured density (root mean square) in 45 oxide glasses and dense films.", "g_per_cm3": 2.74}, "thermal_conductivity": {"method": "Calculated by the harmonic theory of Allen and Feldman, in r²SCAN+rVV10 without spin, by our plane-wave PAW DFT code. That relaxed the cell's atoms again at its volume, to 0.003 eV/Å, and found its force constants by perturbation theory, at 500 eV and Γ. They were interpolated to 4×4×4 wavevectors, with the long-ranged forces of the Born charges. A mode's diffusivity sums its couplings to the others by the heat flux, and we gave that sum's delta function a Gaussian's standard deviation of 1.5 meV, which is four spacings of the lower half of the modes. The modes have Bose–Einstein statistics, and the structure is frozen at every temperature. Anharmonicity, the long free paths of sound waves, any electrons' heat and a film's interfaces are left out.", "known_error": "It usually reads low, and it failed its check on films. For about 55 bulk oxide glasses at room temperature, it gave a median 0.8 of the measured value, and 0.65 to 1.1 for eight in ten. About a quarter of those were measured as diffusivities, which we multiplied by our own heat capacities. For 19 oxide and nitride films the median was 0.8 too, but that range was 0.5 to 1.6, and it predicted the changes between one laboratory's films no better than assuming none. In–Zn and In–Ga–Zn oxides read 0.45 to 0.75, and no oxide of Hf or Zr could be checked. Other temperatures are nearly unchecked, and the cold values can be much lower still, as Si₃N₄'s was at 100 K.", "at_300_k_w_per_m_k": 0.981, "along_x_y_and_z_at_300_k_w_per_m_k": [0.984, 1.04, 0.925], "by_temperature_w_per_m_k": {"100 K": 0.437, "150 K": 0.642, "200 K": 0.791, "250 K": 0.9, "300 K": 0.981, "400 K": 1.09, "500 K": 1.16, "600 K": 1.2}}, "dielectric_response": {"method": "Perturbation theory in r²SCAN+rVV10 by our DFT code, on a shifted 2×2×2 mesh, with the ions' part from the harmonic modes at Γ. One soft mode can dominate that part in a cell.", "known_error": "These weren't themselves checked against measurements. In 356 oxide cells both constants were a median 2% above those of a method in VASP, whose static constant erred by about 25% against measured oxides. That one was 1.6 to 1.8 times too high for five of nine films with much La or Zr, and only 0.4 to 0.6 of the four highest measured constants, those of Nb₂O₅, SrTa₂O₆, LaLuO₃ and a bismuth borate.", "electronic_dielectric_constant": 2.98, "static_dielectric_constant": 7.82, "mean_born_charges_e": {"Ca": 2.41, "N": -2.18, "O": -1.84, "Si": 3.14}}, "run_times": ["r²SCAN+rVV10 relaxation, perturbation theory with a field and Allen–Feldman sums in our DFT code (101 atoms): 361 s on 16 vCPUs (AMD EPYC)."]}